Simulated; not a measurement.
{"formula": "La4Rh", "space_group": "Pm", "property": "relaxed structure and formation energy", "method": {"name": "r²SCAN", "program": "dft", "known_error": "On alloys and other crystals with few anions or none in our tests, it missed measured formation enthalpies by 0.05 eV per atom and volumes by 1.5% on average. Its competing phases and elements may have used any of our builds. Put on one zero, their energies agreed within 0.13 meV per atom in nine of ten, but about one magnetic run in fifty ended in another state."}, "notes": ["A learned potential took the relaxation's first steps, and DFT finished it. No distortion of lower symmetry was looked for, except any that an order of spins or orbitals brings, so the crystal may be unstable against one.", "The hull is built from a list of measured and predicted phases of these elements, in the same method. Most of those were relaxed by a learned potential and then loosely by DFT, which in a few left the potential's cell as it was.", "In our tests the cohesive energies of 22 transition metals missed by 0.4 eV per atom on average, and a compound carries its elements' errors in proportion.", "The states at the Fermi level are averaged over about 0.1 eV.", "A label such as La1 counts that element's sites, in the structure's order.", "The formation energy is relative to double hcp La and fcc Rh.", "Our list of phases has no other structure of this formula, so none was compared."], "caution": "Some of these results are doubtful; see the notes after them.", "structure": {"cell": {"a": 6.635, "b": 10.325, "c": 7.3, "beta": 90.53}, "sites": [["La", "1a", 0, 0, 0], ["La", "1a", 0.193, 0, 0.5024], ["La", "1b", 0.5041, 0.5, 0.5572], ["La", "1b", 0.6864, 0.5, 0.0788], ["La", "2c", 0.0084, 0.3191, 0.7113], ["La", "2c", 0.1739, 0.3189, 0.2136], ["La", "2c", 0.5197, 0.1776, 0.8751], ["La", "2c", 0.6728, 0.1815, 0.3728], ["Rh", "1a", 0.4172, 0, 0.17], ["Rh", "1a", 0.7719, 0, 0.67], ["Rh", "1b", 0.9299, 0.5, 0.4173]], "relaxed_in": "r²SCAN", "before_relaxation": {"source": "a guess, made by putting other elements into another crystal's structure, and relaxing or resizing it with learned potentials", "space_group": "Pm", "cell": {"a": 6.598, "b": 10.214, "c": 7.216, "beta": 90.1}, "sites": [["La", "1a", 0, 0, 0], ["La", "1a", 0.2051, 0, 0.494], ["La", "1b", 0.4977, 0.5, 0.5841], ["La", "1b", 0.7047, 0.5, 0.1011], ["La", "2c", 0.0066, 0.3146, 0.7114], ["La", "2c", 0.1957, 0.318, 0.2123], ["La", "2c", 0.5246, 0.1766, 0.8685], ["La", "2c", 0.6817, 0.1862, 0.3676], ["Rh", "1a", 0.4125, 0, 0.1547], ["Rh", "1a", 0.7909, 0, 0.658], ["Rh", "1b", 0.9389, 0.5, 0.4281]]}}, "values": {"formation_energy_eV_per_atom": -0.36, "energy_above_hull_meV_per_atom": 21, "cohesive_energy_eV_per_atom": 4.59, "band_gap_eV": 0.0, "states_at_fermi_level_per_eV_per_atom": 1.09, "unenhanced_sommerfeld_coefficient_mJ_per_K2_per_mol_of_atoms": 2.58, "density_g_per_cm3": 6.56, "volume_Å3_per_atom": 33.34, "magnetic_order": "ferromagnetic", "kind_of_order_is_decided_in_this_method": false, "net_moment_μB_per_formula_unit": 0.62, "dimensions_of_bonding": 3, "is_polar": true, "nearest_neighbours_Å": {"La–Rh": 2.83}, "neighbours": {"La1 and La2": "2 Rh at 2.83 to 3.06 Å (145 to 146° apart) and 12 La at 3.78 to 4.03 Å [more Rh from 4.02 Å]", "La3 and La4": "1 Rh at 2.94 to 3.01 Å and 12 La at 3.71 to 4.06 Å [more Rh from 3.94 Å]", "La5": "2 Rh at 2.89 and 3.66 Å and 11 La at 3.60 to 3.98 Å", "La6": "2 Rh at 2.89 and 3.68 Å and 11 La at 3.69 to 4.01 Å", "La7": "2 Rh at 2.91 Å (97° apart) and 11 La at 3.67 to 4.06 Å", "La8": "3 Rh (1 at 2.92, 1 at 2.94 and 1 at 3.72 Å, the nearest two 95° apart) and 11 La at 3.60 to 4.03 Å", "Rh1, Rh2 and Rh3": "8 La (6 at 2.83 to 3.06 and 2 at 3.66 to 3.72 Å)"}, "lowest_mixture_of_other_formulas": [{"formula": "La7Rh3", "space_group": "P6_3mc", "share_of_atoms": 0.667, "formation_energy_eV_per_atom": -0.572, "structure_is_from": "the Materials Project"}, {"formula": "La", "share_of_atoms": 0.333}], "energy_above_that_mixture_meV_per_atom": 21}, "notes_on_the_results": {"notes": ["The magnetic order is undecided, since the lowest states are too close to rank with confidence. DFT often gives a metal weak moments that the real one lacks, so this one's may not be real."]}, "run_times": {"relaxation_and_ground_state": ["The learned potential PET-MAD, first guess at the structure, which DFT may not use (15 atoms): 10 s on 4 vCPUs (Intel Xeon).", "r²SCAN single point, 2 runs (15 atoms): 33 s (72 k-points, light settings) and 2.7 min (24 k-points, spin-polarised) on 4 vCPUs (AMD EPYC).", "r²SCAN single point, 12 runs (15 atoms): from 26 s (180 k-points) to 4.2 min (180 k-points, spin-polarised) on 16 vCPUs, summing to 24 min.", "r²SCAN relaxation, 2 runs (15 atoms, 6 steps): 3.8 min (90 k-points, spin-polarised) and 4.4 min (180 k-points) on 16 vCPUs.", "r²SCAN single point with band energies (15 atoms, 180 k-points, bands at 165 k-points, spin-polarised): 4.8 min on 16 vCPUs (AMD EPYC).", "Together these used 10 vCPU-hours."]}}